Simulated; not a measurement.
{"formula": "Mg2ScI6", "space_group": "P-1", "property": "band gap", "method": {"name": "HSE06, without phonons or spin–orbit coupling", "program": "dft", "known_error": "We have no test on such magnets, and in our tests on 44 magnetic insulators of 3d metals HSE06 missed the measured gap by 0.7 eV on average."}, "notes": ["The least direct gap is taken within one spin.", "Spin–orbit coupling, which is left out, may narrow this gap.", "In our tests on 207 iodides, it took 0.2 eV off the gap in the median, and up to 0.5.", "HSE06's band edges were sought on its k-mesh, at points where the ground state's bands lie at or near their edges, and where its own levels pointed to a narrower gap. So a place that symmetry doesn't fix is usually taken from those bands, and is only rough.", "HSE06 with spin–orbit coupling isn't set up here for magnets.", "Coordinates of k are in the reciprocal axes of the conventional cell.", "The remaining notes are on the crystal's structure and ground state.", "The crystal's structure is within 0.1 Å of space group C2/m.", "r²SCAN+rVV10 can choose the wrong magnetic order, or give one to a crystal that really has none."], "caution": "The crystal's structure or ground state is in some doubt; see the notes after the results.", "structure": {"cell": {"a": 4.133, "b": 8.091, "c": 9.98, "alpha": 75.26, "beta": 89.56, "gamma": 75.21}, "sites": [["Mg", "2i", 0.3294, 0.3364, 0.6657], ["Sc", "1a", 0, 0, 0], ["I", "2i", 0.0373, 0.9351, 0.3064], ["I", "2i", 0.3045, 0.3933, 0.3634], ["I", "2i", 0.358, 0.2812, 0.9674]], "relaxed_in": "r²SCAN+rVV10", "starting_structure": "a calculated one from the Alexandria database"}, "values": {"band_gap_eV": 1.45, "gap_type": "indirect", "valence_top_at": "near k = (0.24, 0.4, 0.3)", "conduction_bottom_at": "zone-boundary point k = (0.5, 0, −0.5)", "least_direct_gap_eV": 1.57, "least_direct_gap_at": "zone-boundary point k = (0.5, 0, −0.5)", "band_gap_with_spin_orbit_eV": null, "sizes_of_the_largest_moments_within_atomic_spheres_μB": {"Sc": 0.72}}, "ground_state": {"method": "r²SCAN+rVV10", "program": "dft", "energy_above_hull_meV_per_atom": null, "band_gap_eV": 0.36, "magnetic_order": "ferromagnetic", "kind_of_order_is_decided_in_this_method": false}, "notes_on_the_results": {"notes": ["Both edges belong to the majority spin.", "The remaining notes are on the crystal's structure and ground state.", "The crystal's relaxation began in space group C2/m with 9 atoms in the primitive cell, and didn't keep that symmetry.", "The magnetic order is undecided, since the lowest states are too close to rank with confidence.", "The gap depends on the order: in r²SCAN+rVV10 and on the same k-points, another state, with opposed spins and no net moment, has a gap that is 0.07 eV wider.", "The d electrons can settle in several states here, and a plain start needn't reach the lowest. So after a first relaxation and search of the magnetic orders, the DFT code searched for it, on coarse settings and with no symmetry imposed. The r²SCAN+rVV10 structure and order were then found again, starting from that search's orbitals. A lower state may still exist, as in a larger cell. The crystal isn't compared with competing phases, since their orbitals weren't searched in that way. The ground state wasn't run with spin–orbit coupling, since such a run can't be started from chosen orbitals here."]}, "run_times": {"this_property": ["HSE06 single point with band energies, 4 runs (9 atoms, 24 k-points, bands at 11 k-points, spin-polarised): 11 to 14 min each on 16 vCPUs (Intel Xeon), summing to 48 min.", "PBEsol+U single point (9 atoms, 12 k-points, spin-polarised): 2.8 min on 4 vCPUs (Intel Xeon).", "PBEsol+U single point (9 atoms, 12 k-points, spin-polarised): 5 s on 16 vCPUs (Intel Xeon).", "PBEsol+U search for the lowest filling of the orbitals (9 atoms, 12 k-points, spin-polarised, light settings): 53 s on 4 vCPUs (Intel Xeon).", "Together these used 13 vCPU-hours."]}}